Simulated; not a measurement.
{"formula": "IrSe2", "space_group": "Pnma", "property": "the gap, split-off energies, and Rashba and valley splittings of an insulator", "method": {"name": "a study of the band edges with spin–orbit coupling, starting from the crystal as relaxed in r²SCAN", "program": "dft", "settings": {"functional": "r2SCAN"}, "run_in": "r²SCAN with spin–orbit coupling", "as_run": ["The DFT code calculated the crystal again in r²SCAN with spin–orbit coupling, self-consistently and with no atom moved."], "in_general": "The DFT code finds the band edges self-consistently with spin–orbit coupling, on the ground state's structure. A Rashba or other linear coefficient is half the slope at which the spins' branches part, from where time reversal joins them. In r²SCAN, split-off energies lie typically 5% under the measurements in Carrier and Wei (arXiv:cond-mat/0403409). One giant Rashba splitting matches Sakano's photoemission (arXiv:1205.3005). The gaps are too narrow. The DFT code gives the levels and spins. Our own scripts take their differences and slopes, and take the crystal field out of a split-off energy by Hopfield's model."}, "notes": ["The DFT code calculated the crystal again in r²SCAN with spin–orbit coupling, self-consistently and with no atom moved.", "The crystal has an inversion, which with time reversal keeps every level twofold, so no band's spins are split."], "structure": {"cell": {"a": 21.147, "b": 3.762, "c": 5.98}, "sites": [["Ir", "4c", 0.0764, 0.25, 0.0692], ["Ir", "4c", 0.3048, 0.25, 0.057], ["Se", "4c", 0.1223, 0.25, 0.4501], ["Se", "4c", 0.2617, 0.25, 0.6814], ["Se", "4c", 0.3614, 0.25, 0.4264], ["Se", "4c", 0.491, 0.25, 0.7236]], "relaxed_in": "r²SCAN", "starting_structure": "a measured one from the Crystallography Open Database"}, "values": {"band_gap_with_spin–orbit_coupling_in_r²SCAN_in_eV": 0.23, "split-off_energy_of_the_valence_edge_in_r²SCAN_in_eV": null, "spin_splitting_at_the_valence_edge_in_r²SCAN_in_meV": 0, "linear_coefficient_of_the_valence_edge's_spin_splitting_in_r²SCAN_in_eV_Å": 0, "share_of_Rashba's_pattern_in_the_valence_edge's_spins_in_r²SCAN_in_%": 0, "share_of_the_valence_edge's_spins_on_one_axis_in_r²SCAN_in_%": null, "overall_share_of_the_valence_edge's_spins_on_one_axis_in_r²SCAN_in_%": null, "split-off_energy_of_the_conduction_edge_in_r²SCAN_in_eV": null, "spin_splitting_at_the_conduction_edge_in_r²SCAN_in_meV": 0, "linear_coefficient_of_the_conduction_edge's_spin_splitting_in_r²SCAN_in_eV_Å": 0, "share_of_Rashba's_pattern_in_the_conduction_edge's_spins_in_r²SCAN_in_%": 0, "share_of_the_conduction_edge's_spins_on_one_axis_in_r²SCAN_in_%": null, "overall_share_of_the_conduction_edge's_spins_on_one_axis_in_r²SCAN_in_%": null, "valley_splitting_of_the_valence_edge_in_r²SCAN_in_meV": 0}, "notes_on_the_results": {"notes": ["Band gap with the coupling: 0.23 eV, indirect, from a point near k = (0, 0.15, 0.08) to a point near k = (0, 0.48, 0.5), against 0.24 eV without it. Here k is in the reciprocal axes of the conventional cell.", "Without the coupling, neither edge is a threefold level that lies clear of the other bands, so no split-off energy is given."]}, "run_times": {"this_calculation": ["r²SCAN+SOC single point with band energies (24 atoms, 36 k-points, with a search for the band edges over many further k-points): 41 s on 16 vCPUs (AMD EPYC)."]}}